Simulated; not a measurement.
{"formula": "Ru5Rh3", "space_group": "Pmm2", "property": "electric field gradients and quadrupole couplings", "method": {"name": "r²SCAN", "program": "dft", "known_error": "In our tests on 74 crystals, 83 quadrupole couplings of various elements lay typically 10% from the measured ones, and within 25% four times in five, though small ones can be far off."}, "notes": ["The gradients are for atoms at rest. Vzz is the tensor's principal value of largest size. A coupling is the size of eQVzz/h, for the isotope's tabulated quadrupole moment Q (Stone, IAEA, INDC(NDS)-0833, 2021). A site's number counts its element's sites in the structure's order."], "caution": "Some of these results are doubtful; see the notes after them.", "structure": {"cell": {"a": 2.705, "b": 4.276, "c": 9.386}, "sites": [["Ru", "1a", 0, 0, 0], ["Ru", "1a", 0, 0, 0.494], ["Ru", "1b", 0, 0.5, 0.1653], ["Ru", "1c", 0.5, 0, 0.2479], ["Ru", "1d", 0.5, 0.5, 0.4104], ["Rh", "1b", 0, 0.5, 0.6611], ["Rh", "1c", 0.5, 0, 0.7475], ["Rh", "1d", 0.5, 0.5, 0.9156]], "relaxed_in": "r²SCAN", "starting_structure": "a calculated one from the Alexandria database"}, "values": {"sites": {"Ru1": {"Vzz_1e21_V_per_m2": -0.76, "asymmetry": 0.71, "Vzz_axis": "along c", "isotope": "101Ru", "quadrupole_coupling_size_MHz": 8.4, "highest_NQR_line_MHz": 2.33}, "Ru2": {"Vzz_1e21_V_per_m2": 1.09, "asymmetry": 0.78, "Vzz_axis": "along c", "isotope": "101Ru", "quadrupole_coupling_size_MHz": 12.1, "highest_NQR_line_MHz": 3.32}, "Ru3": {"Vzz_1e21_V_per_m2": -0.51, "asymmetry": 0.08, "Vzz_axis": "along b", "isotope": "101Ru", "quadrupole_coupling_size_MHz": 5.67, "highest_NQR_line_MHz": 1.7}, "Ru4": {"Vzz_1e21_V_per_m2": 0.32, "asymmetry": 0.34, "Vzz_axis": "along a (towards a neighbouring Ru)", "isotope": "101Ru", "quadrupole_coupling_size_MHz": 3.58, "highest_NQR_line_MHz": 1.05}, "Ru5": {"Vzz_1e21_V_per_m2": -0.87, "asymmetry": 0.3, "Vzz_axis": "along b", "isotope": "101Ru", "quadrupole_coupling_size_MHz": 9.66, "highest_NQR_line_MHz": 2.85}, "Rh1": {"Vzz_1e21_V_per_m2": 1.29, "asymmetry": 0.07}, "Rh2": {"Vzz_1e21_V_per_m2": 1.38, "asymmetry": 0.67}, "Rh3": {"Vzz_1e21_V_per_m2": 0.81, "asymmetry": 0.56}}}, "ground_state": {"method": "r²SCAN", "program": "dft", "energy_above_hull_meV_per_atom": 11, "magnetic_order": "none"}, "notes_on_the_results": {"notes": ["At Ru1, a coarser mesh of k-points changes the gradient by 5%.", "At Ru2, a coarser mesh of k-points changes the gradient by 6%.", "At Ru3, a coarser mesh of k-points changes the gradient by 13%.", "At Ru4, a coarser mesh of k-points changes the gradient by 21%.", "At Ru5, a coarser mesh of k-points changes the gradient by 5%.", "By Löwdin's projections, Ru1's d orbitals hold 7.18 electrons, and dxy + dx²−y² − (dxz + dyz)/2 − dz² is −0.04, with z along the axis of Vzz; Ru2's d orbitals hold 7.18 electrons, and dxy + dx²−y² − (dxz + dyz)/2 − dz² is +0.01, with z along the axis of Vzz; Ru5's d orbitals hold 7.16 electrons, and dxy + dx²−y² − (dxz + dyz)/2 − dz² is +0.03, with z along the axis of Vzz. These counts move charge from anions to cations, so they compare only between sites with like neighbours, and to about 0.03 electron. A positive imbalance makes Vzz more positive, but uneven p orbitals, which aren't counted, often outweigh it.", "At Rh1, Rh2 and Rh3, a coarser mesh of k-points may change the gradient by up to a quarter, or by 0.04 × 10²¹ V/m² where it is small."]}, "run_times": {"this_property": ["r²SCAN single point with electric field gradients, 2 runs (8 atoms): 21 s (1,650 k-points) and 39 s (3,696 k-points) on 16 vCPUs (AMD EPYC).", "r²SCAN single point (8 atoms, 784 k-points): 53 s on 4 vCPUs (AMD EPYC).", "Together these used 20 vCPU-minutes."]}}